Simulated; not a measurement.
{"material": "amorphous Si₀.₉Mg₀.₁O₁.₉ on monolayer MoS₂", "family": "amorphous insulators on monolayer channels", "design": {"channel": "MoS2", "host": "Si", "guest": "Mg", "share": 0.1, "nitrogen": 0}, "what": "one periodic stack of amorphous Si₀.₉Mg₀.₁O₁.₉ and monolayer MoS₂, with two interfaces", "formula": "Mg4Mo12H8O88S24Si40", "method": "A stack is periodic, with one perfect trigonal prismatic sheet of 12 formula units between the two faces of a film of the insulator. The film was melted and quenched alone by the learned potential PET-MAD, with every mass set to 25 u, and four hydrogens on each face, which extra anions balance (two H₂O in an oxide). Restraints kept it within 21 Å, the anions apart, and each hydrogen on an anion near its face. That potential, with D3's dispersion, laid the sheet on the film and set the stack's height. Then r²SCAN+rVV10 relaxed its atoms for up to about eight steps at Γ, and r²SCAN at one other k-point lined up the sheet and the film's middle by the potentials at their atoms. The insulator's edges are medians over 6 cells of the glass alone, which PET-MAD quenched and r²SCAN relaxed. They are from PBE0 with 1/ε∞ of exact exchange, in one snapshot of PET-MAD's zero-point and 300 K vibrations. The sheet is cut from the 2H crystal, as r²SCAN+rVV10 relaxes that. Its edges are the free sheet's in HSE06, each moved as spin–orbit coupling moves r²SCAN's. The code is our DFT code, but for the crystal, the spin–orbit shifts and the glass's ε∞, which are VASP's.", "check_against_measurements": {"summary": "This method failed its check, against 20 barriers for holes by photoemission on MoS₂ and WS₂ of one or more layers. A change of insulator was 1.31 eV off (root mean square), where 0.5 was allowed and predicting no change gives 1.28. The values were 1.0 eV off, and the worst, one each of TiO₂ and ZnO, 2.5 eV. Three changes of channel on silica were 0.95 eV off, against 0.57. Six conduction edges by internal photoemission were from 0.4 eV too low to 1.4 eV too high. These figures are from before hydrogen was tethered to the anions in the melt. The channel's gap, which the barrier for electrons subtracts, is unchecked, as are the density, the permittivity and the bonds.", "properties": {}}, "caveats": ["The barriers rest on the dipoles of the film's faces, which the potential and the assumed amount of hydrogen set, and the standard errors leave that out. The potential feels no long-range field, and nothing keeps a film unpolarised. So a stack's barriers are for the film's middle, between faces whose own can differ by 2 eV. An insulator that is grown on a sheet may meet it quite differently, and its screening of the sheet's gap isn't included.", "A stack has a gap if r²SCAN gives it over 0.3 eV at its one k-point. The others are averaged in, and the mean is unsound if they are the majority.", "By our own rule, a cell is partly crystallised if its cations' strongest Bragg peak is over half a perfect crystal's. Glassy ones have 0.15 to 0.4 of it, and some lie between.", "The hybrid's gaps of these glasses can miss those of real films by about 2 eV either way. Silica's is 9.9 eV against a measured 8.9 (Afanas'ev and Stesmans, 2000).", "The quick quench leaves defects in some films, such as molecules of water, or silicon with under four anions."], "against_photoemission": "This very pair wasn't compared. In the check's SiO₂ on monolayer MoS₂, the insulator's conduction edge over the channel's valence edge is 1.41 eV above one group's measured value. In the check's SiO₂ on multilayer MoS₂, the insulator's conduction edge over the channel's valence edge is 0.97 eV above one group's measured value. This design may miss by another amount.", "this_stack": {"electron_barrier_ev": 3.16, "hole_barrier_ev": 3.619, "r2scan_gap_at_one_k_point_ev": 2.133}, "mean_of_all_stacks": {"electron_barrier_ev": 2.899, "hole_barrier_ev": 3.879, "percent_with_a_gap": 100.0}, "partly_crystallised": false, "strongest_bragg_peak_of_the_cations": 0.195, "closest_pair_across_without_hydrogen": {"atoms": "S–O", "angstrom": 2.98}, "hydrogens_on_no_anion": 0, "oxygens_with_two_or_more_hydrogens": 1, "silicons_with_under_four_anions": 0, "quench_ps": 13.8, "structure_from_learned_potential": {"lattice_angstrom": [[11.0, 0.0, 0.0], [-5.5, 9.526, 0.0], [0.0, 0.0, 27.476]], "sites_fractional": [["Mo", 0.1607, 0.6651, 0.0609], ["S", 0.8284, 0.3332, 0.0048], ["S", 0.8277, 0.332, 0.1178], ["Mo", 0.3292, 0.9994, 0.0603], ["S", 0.9931, 0.6656, 0.0054], ["S", 0.9942, 0.6663, 0.1179], ["Mo", 0.1615, 0.1671, 0.0606], ["S", 0.8276, 0.8325, 0.0044], ["S", 0.8261, 0.8325, 0.1175], ["Mo", 0.3274, 0.4988, 0.0609], ["S", 0.9945, 0.1667, 0.0043], ["S", 0.995, 0.1661, 0.1175], ["Mo", 0.4944, 0.8324, 0.0608], ["S", 0.1607, 0.4985, 0.0045], ["S", 0.1613, 0.4991, 0.1176], ["Mo", 0.494, 0.3321, 0.0607], ["S", 0.1607, 0.9988, 0.0043], ["S", 0.1633, 0.0009, 0.1166], ["Mo", 0.6601, 0.6655, 0.0608], ["S", 0.3282, 0.3332, 0.0041], ["S", 0.328, 0.3327, 0.1173], ["Mo", 0.8279, 0.9996, 0.0609], ["S", 0.4934, 0.6653, 0.0043], ["S", 0.4938, 0.6659, 0.1175], ["Mo", 0.6614, 0.1662, 0.061], ["S", 0.3273, 0.8315, 0.0041], ["S", 0.3274, 0.8326, 0.117], ["Mo", 0.8269, 0.4986, 0.0615], ["S", 0.4957, 0.1665, 0.0041], ["S", 0.4946, 0.1661, 0.1172], ["Mo", 0.9934, 0.8323, 0.0613], ["S", 0.6611, 0.499, 0.0045], ["S", 0.6595, 0.4989, 0.1176], ["Mo", 0.9947, 0.3325, 0.0611], ["S", 0.6616, 0.0, 0.0044], ["S", 0.6611, 0.9996, 0.1175], ["O", 0.2646, 0.2475, 0.4562], ["O", 0.815, 0.3976, 0.8091], ["Si", 0.0159, 0.0264, 0.2551], ["Si", 0.1926, 0.6255, 0.869], ["O", 0.6337, 0.1613, 0.6136], ["Si", 0.4479, 0.1626, 0.396], ["Si", 0.48, 0.7593, 0.561], ["O", 0.3834, 0.6485, 0.3604], ["O", 0.0356, 0.7763, 0.7955], ["Si", 0.6189, 0.642, 0.498], ["O", 0.8402, 0.9851, 0.4892], ["O", 0.3825, 0.429, 0.7707], ["O", 0.3869, 0.8641, 0.3193], ["O", 0.9715, 0.9495, 0.3096], ["O", 0.5745, 0.26, 0.5355], ["Si", 0.9574, 0.0347, 0.3541], ["O", 0.637, 0.6654, 0.3398], ["Si", 0.1835, 0.2352, 0.5838], ["O", 0.741, 0.2342, 0.7313], ["O", 0.3181, 0.7176, 0.551], ["Si", 0.0604, 0.0945, 0.7145], ["Si", 0.4993, 0.7595, 0.8745], ["O", 0.3809, 0.2472, 0.3644], ["Si", 0.1226, 0.4274, 0.6566], ["O", 0.8811, 0.9203, 0.398], ["O", 0.6495, 0.024, 0.2841], ["O", 0.2322, 0.9084, 0.6436], ["O", 0.8922, 0.0678, 0.2455], ["Si", 0.7243, 0.3575, 0.7576], ["O", 0.2358, 0.7307, 0.8225], ["O", 0.0136, 0.875, 0.5862], ["Si", 0.324, 0.9362, 0.6947], ["Si", 0.6814, 0.0507, 0.6], ["O", 0.4656, 0.9253, 0.6872], ["O", 0.1123, 0.1509, 0.375], ["O", 0.34, 0.639, 0.8876], ["O", 0.6285, 0.57, 0.7321], ["O", 0.048, 0.9923, 0.6714], ["Si", 0.3342, 0.3873, 0.4905], ["O", 0.5399, 0.0937, 0.3796], ["Si", 0.925, 0.5189, 0.623], ["Si", 0.8326, 0.1578, 0.7433], ["O", 0.707, 0.9852, 0.649], ["O", 0.7005, 0.7305, 0.4464], ["O", 0.8755, 0.1152, 0.3388], ["O", 0.0538, 0.1349, 0.5491], ["O", 0.9709, 0.419, 0.6532], ["O", 0.2468, 0.4624, 0.4733], ["O", 0.2364, 0.1349, 0.6096], ["O", 0.8628, 0.2847, 0.2749], ["Si", 0.919, 0.1246, 0.5232], ["O", 0.2844, 0.0466, 0.4137], ["O", 0.2233, 0.2296, 0.7114], ["O", 0.5162, 0.9063, 0.8938], ["O", 0.6094, 0.5475, 0.8271], ["Si", 0.8182, 0.1225, 0.2841], ["O", 0.5795, 0.0794, 0.4721], ["Si", 0.0947, 0.4219, 0.4947], ["Si", 0.183, 0.6028, 0.5795], ["Si", 0.7733, 0.6136, 0.6967], ["O", 0.1356, 0.305, 0.6267], ["O", 0.7047, 0.9931, 0.7435], ["O", 0.725, 0.6446, 0.5357], ["O", 0.4983, 0.4868, 0.4795], ["O", 0.5475, 0.7466, 0.6973], ["O", 0.7901, 0.4831, 0.7192], ["Mg", 0.3027, 0.2843, 0.3012], ["O", 0.3931, 0.8463, 0.4163], ["O", 0.9948, 0.9049, 0.2172], ["O", 0.0732, 0.4657, 0.8518], ["O", 0.4096, 0.4717, 0.6741], ["O", 0.1136, 0.4507, 0.5521], ["O", 0.8449, 0.5638, 0.8965], ["O", 0.9273, 0.4472, 0.3836], ["Si", 0.5342, 0.6314, 0.6578], ["Si", 0.9057, 0.4799, 0.4407], ["Si", 0.6162, 0.2423, 0.4819], ["O", 0.2317, 0.5771, 0.6322], ["Si", 0.2428, 0.1691, 0.406], ["Si", 0.4752, 0.6261, 0.3179], ["O", 0.4427, 0.9098, 0.2244], ["O", 0.6648, 0.9474, 0.4154], ["Si", 0.7667, 0.9007, 0.4408], ["Si", 0.6309, 0.2978, 0.5923], ["O", 0.9348, 0.2563, 0.7884], ["Si", 0.4984, 0.8864, 0.276], ["O", 0.8178, 0.1256, 0.5647], ["O", 0.0469, 0.5237, 0.4707], ["O", 0.8753, 0.7626, 0.724], ["O", 0.5385, 0.7281, 0.5115], ["Si", 0.2997, 0.3993, 0.7197], ["O", 0.0527, 0.6276, 0.5873], ["O", 0.9524, 0.1553, 0.7085], ["Si", 0.1366, 0.7167, 0.7764], ["O", 0.3074, 0.3454, 0.5477], ["Si", 0.546, 0.4664, 0.7759], ["O", 0.5696, 0.3314, 0.7733], ["Si", 0.9857, 0.6135, 0.368], ["O", 0.169, 0.1578, 0.259], ["Mg", 0.3847, 0.2221, 0.6658], ["Mg", 0.834, 0.7137, 0.593], ["O", 0.5452, 0.7551, 0.8172], ["Si", 0.9393, 0.8378, 0.7748], ["O", 0.5401, 0.3356, 0.626], ["O", 0.9758, 0.2583, 0.4862], ["Si", 0.6033, 0.9133, 0.6963], ["Si", 0.5438, 0.9876, 0.4224], ["O", 0.1563, 0.6907, 0.3662], ["O", 0.6882, 0.6462, 0.6495], ["O", 0.1775, 0.4374, 0.7124], ["Si", 0.325, 0.7584, 0.3659], ["O", 0.7946, 0.4223, 0.5879], ["O", 0.126, 0.6706, 0.9128], ["O", 0.366, 0.0877, 0.7124], ["O", 0.2238, 0.8027, 0.73], ["O", 0.9018, 0.6605, 0.3345], ["O", 0.8199, 0.8091, 0.816], ["O", 0.0489, 0.5473, 0.7659], ["O", 0.5139, 0.7471, 0.2767], ["O", 0.5603, 0.9245, 0.5691], ["O", 0.5287, 0.2703, 0.4398], ["O", 0.6288, 0.7315, 0.8934], ["O", 0.9164, 0.6308, 0.4253], ["O", 0.499, 0.6716, 0.6045], ["Mg", 0.7998, 0.699, 0.386], ["O", 0.8901, 0.6273, 0.6505], ["Si", 0.1251, 0.9623, 0.6257], ["Si", 0.9728, 0.4157, 0.804], ["O", 0.7768, 0.3583, 0.4696], ["O", 0.4035, 0.4751, 0.2963], ["O", 0.0268, 0.007, 0.7652], ["Si", 0.6627, 0.7129, 0.8356], ["H", 0.0668, 0.9324, 0.1928], ["H", 0.6866, 0.6585, 0.3116], ["H", 0.8545, 0.3107, 0.2422], ["H", 0.3516, 0.8381, 0.2137], ["H", 0.8069, 0.5129, 0.8663], ["H", 0.6059, 0.9885, 0.8881], ["H", 0.7823, 0.5963, 0.9066], ["H", 0.0267, 0.6412, 0.9083]]}, "structure_after_r2scan": {"lattice_angstrom": [[11.0, 0.0, 0.0], [-5.5, 9.526, 0.0], [0.0, 0.0, 27.476]], "sites_fractional": [["Mo", 0.154, 0.6591, 0.0621], ["S", 0.8217, 0.3267, 0.0056], ["S", 0.8213, 0.3258, 0.1194], ["Mo", 0.3221, 0.9928, 0.0618], ["S", 0.9866, 0.6593, 0.0062], ["S", 0.9878, 0.6596, 0.1194], ["Mo", 0.1549, 0.1601, 0.062], ["S", 0.8214, 0.8261, 0.0051], ["S", 0.8197, 0.8255, 0.1189], ["Mo", 0.3212, 0.4929, 0.0622], ["S", 0.9881, 0.1598, 0.0053], ["S", 0.9883, 0.1592, 0.1191], ["Mo", 0.4882, 0.8263, 0.0622], ["S", 0.1542, 0.4926, 0.0054], ["S", 0.1547, 0.4929, 0.1191], ["Mo", 0.4877, 0.3259, 0.0619], ["S", 0.1544, 0.9924, 0.0053], ["S", 0.1563, 0.9936, 0.1183], ["Mo", 0.6543, 0.6597, 0.0619], ["S", 0.3212, 0.3265, 0.0051], ["S", 0.3215, 0.3264, 0.1189], ["Mo", 0.8215, 0.9928, 0.0621], ["S", 0.4875, 0.6596, 0.0053], ["S", 0.488, 0.6597, 0.119], ["Mo", 0.6549, 0.1596, 0.0623], ["S", 0.3212, 0.8254, 0.0052], ["S", 0.3207, 0.8255, 0.1186], ["Mo", 0.8209, 0.4927, 0.0627], ["S", 0.4886, 0.1594, 0.0051], ["S", 0.488, 0.1595, 0.1189], ["Mo", 0.9872, 0.826, 0.0625], ["S", 0.6551, 0.493, 0.0053], ["S", 0.6536, 0.4927, 0.119], ["Mo", 0.9881, 0.3261, 0.0624], ["S", 0.6552, 0.9932, 0.0054], ["S", 0.6552, 0.9929, 0.1191], ["O", 0.2707, 0.25, 0.4554], ["O", 0.814, 0.3979, 0.807], ["Si", 0.0147, 0.0311, 0.2556], ["Si", 0.1931, 0.623, 0.8685], ["O", 0.6294, 0.161, 0.6122], ["Si", 0.4527, 0.1656, 0.3949], ["Si", 0.4815, 0.7603, 0.5607], ["O", 0.387, 0.6537, 0.36], ["O", 0.0405, 0.7795, 0.7954], ["Si", 0.6205, 0.6435, 0.4978], ["O", 0.8384, 0.9874, 0.4898], ["O", 0.3836, 0.4293, 0.7702], ["O", 0.3865, 0.867, 0.319], ["O", 0.969, 0.9535, 0.31], ["O", 0.5756, 0.2647, 0.5344], ["Si", 0.9592, 0.0399, 0.3549], ["O", 0.6428, 0.6782, 0.3386], ["Si", 0.1846, 0.2357, 0.5834], ["O", 0.7413, 0.2328, 0.7297], ["O", 0.32, 0.721, 0.5517], ["Si", 0.0613, 0.0939, 0.7141], ["Si", 0.4987, 0.7533, 0.8741], ["O", 0.3843, 0.2483, 0.3629], ["Si", 0.1236, 0.4278, 0.6564], ["O", 0.8826, 0.9241, 0.3985], ["O", 0.6517, 0.0232, 0.2892], ["O", 0.2335, 0.908, 0.6429], ["O", 0.8944, 0.0772, 0.247], ["Si", 0.7225, 0.3553, 0.7558], ["O", 0.2373, 0.7287, 0.822], ["O", 0.0161, 0.8768, 0.5853], ["Si", 0.3249, 0.9355, 0.6942], ["Si", 0.6827, 0.0543, 0.5994], ["O", 0.4672, 0.926, 0.6861], ["O", 0.1139, 0.1515, 0.3763], ["O", 0.3388, 0.6315, 0.8859], ["O", 0.63, 0.5711, 0.7319], ["O", 0.0495, 0.9921, 0.6709], ["Si", 0.3374, 0.3883, 0.4901], ["O", 0.545, 0.0969, 0.3787], ["Si", 0.9255, 0.5193, 0.623], ["Si", 0.8339, 0.1579, 0.7424], ["O", 0.7099, 0.9906, 0.6486], ["O", 0.7027, 0.7326, 0.4464], ["O", 0.8813, 0.1251, 0.3405], ["O", 0.0535, 0.1358, 0.5491], ["O", 0.9717, 0.4188, 0.6527], ["O", 0.2507, 0.464, 0.4724], ["O", 0.2375, 0.1356, 0.6092], ["O", 0.8542, 0.2875, 0.2761], ["Si", 0.92, 0.1286, 0.523], ["O", 0.2905, 0.05, 0.4133], ["O", 0.2243, 0.2297, 0.711], ["O", 0.5116, 0.8978, 0.8936], ["O", 0.6108, 0.5433, 0.8268], ["Si", 0.8187, 0.1283, 0.2861], ["O", 0.5832, 0.0841, 0.4713], ["Si", 0.0989, 0.4247, 0.4938], ["Si", 0.1842, 0.6042, 0.5794], ["Si", 0.7742, 0.6136, 0.6964], ["O", 0.1378, 0.3065, 0.6262], ["O", 0.7063, 0.9932, 0.7432], ["O", 0.7272, 0.6478, 0.5356], ["O", 0.5018, 0.4878, 0.4793], ["O", 0.5517, 0.7493, 0.6962], ["O", 0.7859, 0.4777, 0.7161], ["Mg", 0.3149, 0.2878, 0.298], ["O", 0.395, 0.8504, 0.4161], ["O", 0.9887, 0.9093, 0.2174], ["O", 0.0708, 0.465, 0.8506], ["O", 0.4103, 0.4735, 0.6739], ["O", 0.1181, 0.4534, 0.5512], ["O", 0.8465, 0.5823, 0.8921], ["O", 0.9282, 0.4505, 0.3833], ["Si", 0.5359, 0.6322, 0.6574], ["Si", 0.9091, 0.4835, 0.4405], ["Si", 0.6196, 0.247, 0.4811], ["O", 0.2322, 0.5781, 0.6322], ["Si", 0.2473, 0.1711, 0.4052], ["Si", 0.4785, 0.6321, 0.3172], ["O", 0.4553, 0.9287, 0.2252], ["O", 0.6652, 0.9475, 0.4151], ["Si", 0.7677, 0.9027, 0.4411], ["Si", 0.6298, 0.3, 0.5916], ["O", 0.9354, 0.2576, 0.7871], ["Si", 0.5003, 0.8912, 0.2763], ["O", 0.8195, 0.1333, 0.5642], ["O", 0.0515, 0.5264, 0.4695], ["O", 0.8776, 0.7609, 0.7242], ["O", 0.5375, 0.7272, 0.5109], ["Si", 0.3005, 0.3996, 0.7195], ["O", 0.0522, 0.6262, 0.5865], ["O", 0.9537, 0.1551, 0.7075], ["Si", 0.139, 0.7177, 0.7762], ["O", 0.3084, 0.3455, 0.5471], ["Si", 0.5468, 0.4657, 0.7754], ["O", 0.5676, 0.3289, 0.7712], ["Si", 0.9877, 0.6175, 0.3681], ["O", 0.1696, 0.1593, 0.2598], ["Mg", 0.3859, 0.2223, 0.6657], ["Mg", 0.8371, 0.715, 0.5928], ["O", 0.5471, 0.7502, 0.817], ["Si", 0.9407, 0.8371, 0.7751], ["O", 0.5385, 0.3376, 0.6251], ["O", 0.9792, 0.261, 0.4856], ["Si", 0.6055, 0.9156, 0.6956], ["Si", 0.5465, 0.9908, 0.4219], ["O", 0.158, 0.6929, 0.3667], ["O", 0.6896, 0.6457, 0.6491], ["O", 0.1774, 0.4366, 0.7123], ["Si", 0.3268, 0.7622, 0.3658], ["O", 0.7942, 0.4231, 0.5881], ["O", 0.1282, 0.6679, 0.9128], ["O", 0.3658, 0.0868, 0.7119], ["O", 0.2262, 0.8022, 0.7294], ["O", 0.9047, 0.6656, 0.3346], ["O", 0.8211, 0.8069, 0.8161], ["O", 0.0485, 0.5486, 0.7645], ["O", 0.5104, 0.7488, 0.2751], ["O", 0.5658, 0.9258, 0.5681], ["O", 0.5354, 0.2758, 0.4379], ["O", 0.6274, 0.7257, 0.8937], ["O", 0.9191, 0.6343, 0.4253], ["O", 0.5001, 0.6716, 0.604], ["Mg", 0.8019, 0.7036, 0.3856], ["O", 0.8941, 0.6306, 0.6503], ["Si", 0.1271, 0.9628, 0.6251], ["Si", 0.9723, 0.417, 0.8026], ["O", 0.7813, 0.3629, 0.4701], ["O", 0.4093, 0.4794, 0.2972], ["O", 0.0263, 0.0066, 0.7647], ["Si", 0.6648, 0.7087, 0.8363], ["H", 0.0639, 0.929, 0.195], ["H", 0.696, 0.6795, 0.3101], ["H", 0.8617, 0.3172, 0.2429], ["H", 0.3781, 0.8596, 0.2062], ["H", 0.8041, 0.5136, 0.8664], ["H", 0.601, 0.9824, 0.8916], ["H", 0.7716, 0.5647, 0.9143], ["H", 0.0296, 0.6417, 0.909]]}, "definitions": "The barrier for holes is the channel's valence edge less the insulator's, and that for electrons is the insulator's conduction edge less the channel's. By our own rule, the glass's valence edge passes over one filled level for every 20 anions, which in oxides usually puts it 0.2 to 0.7 eV under the highest, and with nitrogen can put it further. Its conduction edge passes over up to as many empty levels that are spread over fewer than ten atoms.", "run_times": ["r²SCAN and HSE06 on the channel in our DFT code, 2 runs (3 to 12 atoms): 8 to 30 s each on 16 vCPUs (AMD EPYC, Intel Xeon).", "melt, quench and vibrations of the glass with PET-MAD, 6 runs (116 atoms): 1,085 to 1,237 s each on 4 vCPUs (Intel Xeon).", "r²SCAN relaxation of the glass in our DFT code, 6 runs (116 atoms): 180 to 485 s each on 16 vCPUs (AMD EPYC, Intel Xeon).", "levels of the glass in our DFT code, once with HSE06 and twice with dielectric-dependent PBE0, 6 runs (116 atoms): 208 to 313 s each on 16 vCPUs (AMD EPYC).", "melt and quench of the film with PET-MAD, 16 runs (140 atoms): 2,086 to 3,187 s each on 4 vCPUs (AMD EPYC).", "relaxation of the sheet on the film with PET-MAD and D3, 16 runs (176 atoms): 376 to 740 s each on 4 vCPUs (AMD EPYC).", "r²SCAN+rVV10 relaxation of the stack in our DFT code, 16 runs (176 atoms): 54 to 127 s each on 16 vCPUs (AMD EPYC, Intel Xeon)."]}